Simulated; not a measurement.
{"formula": "Sc2Hf2O7", "space_group": "C2/m", "property": "orbital make-up of the electronic states", "method": {"name": "r²SCAN, with Löwdin's projections of the states", "program": "our DFT code", "known_error": "In our tests on 61 crystals, our DFT code and VASP agreed within 0.05 eV on a centre and 1 point on a share nine times in ten, but another choice of orbitals often changes a share by 10 to 60% of itself, and typically moves a centre by 0.1 eV, or by 0.3 for an early metal's d and 0.7 for a metal's p."}, "notes": ["Our DFT code projects the states on free atoms' orbitals, made orthogonal by Löwdin's method, and our own script averages over energy, so counts and shares are approximate.", "A shell's centre is the mean energy of the middle 80% of its filled states, over all its element's atoms, and its marks are the means around their 10% and 90% points. Its count includes its share of the bonds, so a formally empty shell has one too.", "What a shell has below the lowest energy that is counted, as in the 2s bands of N, O and F, is left out, so its count can be short.", "Energies are from the valence-band top, and states are counted down to −12 eV. A shell may have gaps between its marks, so its centre is a mean and needn't be a level. Weight in a distant band can pull a mark far out, and the centre too.", "The shares of the highest filled and the lowest empty state are means over any states that are degenerate with them. Those within 0.3 eV can differ, since a flatter band nearby can outweigh that state.", "The rest of the states lies in shells that aren't named, such as most elements' outer s, or in no orbital, as between the atoms. Most metals' empty p shells aren't projected on, so their neighbours' counts and shares take in part of that weight.", "The d shell of Sc is wide enough to take in part of the neighbours' states, so its weight in the filled states can be too high.", "These states are calculated without spin–orbit coupling, which would split Hf 5d.", "The remaining notes are on the crystal's structure and ground state.", "The gap in r²SCAN is typically 20 to 30% too narrow, by our tests."], "values": {"filled_shells": {"Sc 3d": {"electrons_per_atom": 1.1, "centre_eV": -2.15, "lower_mark_eV": -3.3, "upper_mark_eV": -0.7}, "Hf 5d": {"electrons_per_atom": 1.8, "centre_eV": -2.49, "lower_mark_eV": -3.5, "upper_mark_eV": -1.0}, "O 2p": {"electrons_per_atom": 4.9, "centre_eV": -1.7, "lower_mark_eV": -3.3, "upper_mark_eV": -0.4}}, "shares_within_0.3_eV_of_the_valence_band_top_percent": {"O 2p": 93, "Sc 3d": 2, "Hf 5d": 2, "the rest": 3}, "shares_within_0.3_eV_of_the_conduction_band_bottom_percent": {"Sc 3d": 74, "Hf 5d": 13, "O 2p": 5, "the rest": 7}, "shares_of_the_highest_filled_state_percent": {"O 2p": 96, "Hf 5d": 1, "Sc 3d": 1, "the rest": 2}, "shares_of_the_lowest_empty_state_percent": {"Sc 3d": 86, "Hf 5d": 8, "O 2p": 5, "the rest": 1}}, "structure": {"cell": {"a": 6.655, "b": 8.94, "c": 5.448, "beta": 100.46}, "sites": [["Sc", "4g", 0, 0.3106, 0], ["Hf", "4i", 0.2584, 0, 0.3964], ["O", "2c", 0, 0, 0.5], ["O", "4i", 0.443, 0, 0.7411], ["O", "8j", 0.2284, 0.1831, 0.1952]], "relaxed_in": "r²SCAN", "starting_structure": "a calculated one from the Alexandria database"}, "ground_state": {"method": "r²SCAN", "program": "our DFT code", "energy_above_hull_meV_per_atom": 169, "magnetic_order": "none"}, "run_times": {"this_property": ["Our DFT code, r²SCAN single point with density of states (11 atoms, 5×5×5 k-mesh, 11×11×11 k-mesh for the density of states): 22 s on 16 vCPUs (AMD EPYC)."]}}